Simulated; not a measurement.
{"formula": "MgGaAlS4", "space_group": "I-4", "property": "band gap", "method": {"name": "HSE06, without phonons or spin–orbit coupling, but for the values that name the coupling", "program": "dft"}, "notes": ["Coordinates of k are in the reciprocal axes of the conventional cell."], "values": {"band_gap_eV": 4.23, "gap_type": "indirect, but nearly direct", "valence_top_at": "zone-boundary point k = (0.5, 0.5, 0)", "conduction_bottom_at": "Γ", "least_direct_gap_eV": 4.25, "least_direct_gap_at": "Γ", "band_gap_with_spin_orbit_eV": 4.23}, "structure": {"cell": {"a": 5.52, "c": 10.179}, "sites": [["Mg", "2a", 0, 0, 0], ["Ga", "2b", 0, 0, 0.5], ["Al", "2c", 0, 0.5, 0.25], ["S", "8g", 0.2314, 0.242, 0.3676]], "relaxed_in": "r²SCAN", "starting_structure": "a calculated one, made by putting other elements into a structure from the Materials Project or the Crystallography Open Database and relaxing it with the learned potential PET-OMat"}, "ground_state": {"method": "r²SCAN", "program": "dft", "energy_above_hull_meV_per_atom": 8, "band_gap_eV": 3.65, "magnetic_order": "none"}, "notes_on_the_results": {"notes": ["Spin–orbit coupling doesn't change the gap in r²SCAN on this structure, and so is taken not to change HSE06's."], "on_the_method": {"known_error": "In our tests on crystals other than halides to which it gave 4 to 6 eV, HSE06 missed 14 measured band gaps by 0.4 eV on average, nearly always too narrow, and 28 edges of absorption by as much, either way."}}, "run_times": {"this_property": ["HSE06 single point with band energies (7 atoms, 32 k-points, bands at 3 k-points): 11 s on 16 vCPUs (AMD EPYC).", "r²SCAN+SOC single point with band energies (7 atoms, 4×4×4 k-mesh, with a search for the band edges over many further k-points): 10 s on 16 vCPUs (AMD EPYC).", "Together these used 5.6 vCPU-minutes.", "Of these, the runs added for a study of the band edges with spin–orbit coupling (methods run: r²SCAN+SOC) used 2.7 vCPU-minutes.", "A calculation may also rest on runs that weren't added for it."]}}